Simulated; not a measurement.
{"formula": "K2NaTlO3", "space_group": "P2_1/c", "property": "surface energy and band edges", "of": {"face": "(0 1 0)", "termination": "O, with O at 0.75 Å beneath it as cut"}, "method": {"name": "r²SCAN on a slab", "program": "dft"}, "notes": ["The cut isn't flat, but goes round some atoms.", "The cut breaks 10.6 K–O (2.66 to 2.91 Å), 5.3 Na–O (2.22 to 2.30 Å) and 2.7 Tl–O (2.28 Å) bonds per nm², for the two new faces together.", "The slab is bare and stoichiometric. A learned potential (PET-OMat) chose its cut and starting positions, from which r²SCAN relaxed it.", "The values leave out spin–orbit coupling.", "The remaining notes are on the crystal's structure and ground state.", "The gap in r²SCAN is typically 20 to 30% too narrow, by our tests."], "caution": "Some of these results are doubtful; see the notes after them.", "structure": {"cell": {"a": 6.304, "b": 6.947, "c": 12.024, "beta": 96.18}, "sites": [["K", "4e", 0.0709, 0.1423, 0.1395], ["K", "4e", 0.4252, 0.6647, 0.8589], ["Na", "4e", 0.3602, 0.1236, 0.9126], ["Tl", "4e", 0.1443, 0.6296, 0.0928], ["O", "4e", 0.2022, 0.1016, 0.4648], ["O", "4e", 0.2415, 0.0063, 0.7454], ["O", "4e", 0.2778, 0.6191, 0.5312]], "relaxed_in": "r²SCAN", "starting_structure": "a calculated one from the Materials Project", "slab": {"atoms": 56, "thickness_A": 13.9, "surface_cell": {"a": 6.3, "b": 12.02, "gamma": 83.8}}}, "values": {"surface_energy_J_per_m2": null, "ionisation_energy_eV": null, "electron_affinity_eV": null}, "ground_state": {"method": "r²SCAN", "program": "dft", "energy_above_hull_meV_per_atom": 1, "magnetic_order": "none"}, "notes_on_the_results": {"notes": ["More than 3.5 Å below the face, neighbouring atoms move 1.3 Å against each other as the slab relaxes, so it may no longer be a piece of this crystal. So its figures are unreliable, and none is given as a value."], "on_the_method": {"known_error": "None applies, since it gives no value."}}, "run_times": {"this_property": ["The learned potential PET-OMat, first guess at the structure, which DFT may not use (28 atoms): 11 s on 4 vCPUs (AMD EPYC).", "The learned potential PET-OMat, screening and relaxations of candidate slabs, 3 runs (at most 128 atoms): from 64 s (1 face) to 8.3 min (13 faces) on 16 vCPUs (Intel Xeon), summing to 11 min.", "r²SCAN relaxation in a fixed cell, 9 runs (cell with vacuum): from 14 s (28 atoms, 9 k-points, 6 steps) to 82 s (84 atoms, 8 k-points, 6 steps) on 16 vCPUs (AMD EPYC), summing to 5.8 min.", "r²SCAN single point, 11 runs: from 10 s (28 atoms, 36 k-points) to 72 s (84 atoms, 15 k-points, cell with vacuum) on 16 vCPUs (AMD EPYC), summing to 4.8 min.", "r²SCAN single point, 6 runs: from 14 s (28 atoms, 4 k-points, cell with vacuum) to 42 s (28 atoms, 12 k-points, cell with vacuum) on 4 vCPUs (AMD EPYC), summing to 2.5 min.", "r²SCAN single point with band energies, 4 runs (cell with vacuum): from 39 s (56 atoms, 12 k-points, bands at 16 k-points) to 2.3 min (84 atoms, 15 k-points, bands at 17 k-points) on 16 vCPUs (AMD EPYC), summing to 4.7 min.", "r²SCAN single point with band energies, 2 runs (28 atoms, bands at 1 k-point): 16 s (18 k-points) and 19 s (24 k-points) on 4 vCPUs (AMD EPYC).", "HSE06 single point with band energies (28 atoms, 24 k-points, bands at 2 k-points): 30 s on 32 vCPUs (AMD EPYC).", "HSE06 single point, 4 runs (cell with vacuum): from 21 s (28 atoms, 4 k-points) to 2.1 min (56 atoms, 6 k-points) on 16 vCPUs (AMD EPYC), summing to 3.6 min.", "Together these used 8.6 vCPU-hours.", "These runs were for 5 cuts of its faces together."]}}